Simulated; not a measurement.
{"formula": "Nb4CoSi", "space_group": "P4/mcc", "property": "relaxed structure and formation energy", "method": {"name": "r²SCAN", "program": "dft", "known_error": "On alloys and other crystals with few anions or none in our tests, it missed measured formation enthalpies by 0.05 eV per atom and volumes by 1.5% on average. Its competing phases and elements may have used one too. Put on one zero, their energies agreed within 0.13 meV per atom in nine of ten, but about one magnetic run in fifty ended in another state."}, "notes": ["A learned potential took the relaxation's first steps, and DFT finished it. No distortion of lower symmetry was looked for, except any that an order of spins or orbitals brings, so the crystal may be unstable against one.", "The hull is built from a list of measured and predicted phases of these elements, in the same method. Most of those were relaxed by a learned potential and then loosely by DFT, which in a few left the potential's cell as it was.", "In our tests the cohesive energies of 22 transition metals missed by 0.4 eV per atom on average, and a compound carries its elements' errors in proportion.", "The states at the Fermi level are averaged over about 0.1 eV.", "The formation energy is relative to bcc Nb, ferromagnetic fcc Co (lower in r²SCAN than its usual form) and diamond Si.", "Our list of phases has no other structure of this formula, so none was compared.", "r²SCAN puts the magnetic metals Cr, Fe and Co too low in energy beside many of their compounds, so one that has been made can seem unstable, most of all where that element is among its competing phases. In our tests, the formation energies of CoSb, Co₂P, Zr₂Co, HfCo₂, FeGe, FeSi and Cr₃Si lay about 0.1 to 0.2 eV per atom above measured ones, but those of Pt's alloys with Cr or Fe (CrPt₃, FePt, FePt₃ and Fe₃Pt) lay about as far below."], "values": {"formation_energy_eV_per_atom": -0.35, "energy_above_hull_meV_per_atom": 25, "cohesive_energy_eV_per_atom": 6.2, "band_gap_eV": 0.0, "states_at_fermi_level_per_eV_per_atom": 0.87, "unenhanced_sommerfeld_coefficient_mJ_per_K2_per_mol_of_atoms": 2.05, "density_g_per_cm3": 7.97, "volume_Å3_per_atom": 15.93, "magnetic_order": "none", "dimensions_of_bonding": 3, "is_polar": false, "nearest_neighbours_Å": {"Co–Co": 2.5, "Si–Si": 2.5, "Nb–Co": 2.58}, "neighbours": {"Nb": "2 Co at 2.58 Å, 2 Si at 2.70 Å and 11 Nb at 2.80 to 3.38 Å", "Co": "2 Co at 2.50 Å and 8 Nb at 2.58 Å", "Si": "2 Si at 2.50 Å and 8 Nb at 2.70 Å"}, "lowest_mixture_of_other_formulas": [{"formula": "Nb2Co", "space_group": "I4/mcm", "share_of_atoms": 0.5, "formation_energy_eV_per_atom": -0.094, "structure_is_by_analogy": true}, {"formula": "Nb5Si3", "space_group": "I4/mcm", "share_of_atoms": 0.444, "formation_energy_eV_per_atom": -0.738, "structure_is_from": "the Materials Project"}, {"formula": "Nb", "share_of_atoms": 0.056}], "energy_above_that_mixture_meV_per_atom": 25}, "structure": {"cell": {"a": 6.184, "c": 4.999}, "sites": [["Nb", "8m", 0.1519, 0.3324, 0], ["Co", "2a", 0, 0, 0.25], ["Si", "2c", 0.5, 0.5, 0.25]], "relaxed_in": "r²SCAN", "before_relaxation": {"source": "a calculated one from the Materials Project", "space_group": "P4/mcc", "cell": {"a": 6.229, "c": 5.023}, "sites": [["Nb", "8m", 0.1525, 0.3333, 0], ["Co", "2a", 0, 0, 0.25], ["Si", "2c", 0.5, 0.5, 0.25]]}}, "measured": ["The measured superconducting critical temperature is 6 K (quoted by Zeng et al., arXiv:2209.13881, 2022)."], "notes_on_the_results": {"notes": ["The relaxed crystal is itself among the listed phases, one from the Materials Project, and the Materials Project or the COD lists a sample in its space group.", "No lower state came from starting with parallel or opposed spins."]}, "run_times": {"relaxation_and_ground_state": ["r²SCAN single point, 9 runs (12 atoms): from 8 s (160 k-points, light settings) to 30 s (160 k-points, spin-polarised, light settings) on 4 vCPUs (AMD EPYC), summing to 2.2 min.", "r²SCAN single point, 4 runs (24 atoms, spin-polarised, light settings): from 15 s (80 k-points) to 16 s (100 k-points) on 16 vCPUs (AMD EPYC), summing to 63 s.", "r²SCAN relaxation (12 atoms, 180 k-points, 5 steps): 8 s on 16 vCPUs (AMD EPYC).", "r²SCAN single point with band energies (12 atoms, 250 k-points, bands at 138 k-points): 12 s on 16 vCPUs (AMD EPYC).", "Together these used 31 vCPU-minutes."]}}